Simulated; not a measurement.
{"formula": "Zn2Ta2O7", "space_group": "C2/m", "property": "band gap", "method": {"name": "HSE06, without phonons or spin–orbit coupling, but for the values that name the coupling", "program": "dft"}, "notes": ["HSE06's band edges were sought on its k-mesh, at points where the ground state's bands lie at or near their edges, and where its own levels pointed to a narrower gap. So a place that symmetry doesn't fix is usually taken from those bands, and is only rough.", "The change that spin–orbit coupling makes to the gap is from HSE06 made self-consistent with it.", "Coordinates of k are in the reciprocal axes of the conventional cell."], "caution": "The crystal's structure or ground state is in some doubt; see the notes after the results.", "structure": {"cell": {"a": 6.729, "b": 8.5, "c": 5.33, "beta": 104.14}, "sites": [["Zn", "4g", 0, 0.3145, 0], ["Ta", "4i", 0.2495, 0, 0.3977], ["O", "2c", 0, 0, 0.5], ["O", "4i", 0.4523, 0, 0.7273], ["O", "8j", 0.2127, 0.1817, 0.2075]], "relaxed_in": "r²SCAN", "starting_structure": "a calculated one from the Alexandria database"}, "values": {"band_gap_eV": 5.14, "gap_type": "indirect", "valence_top_at": "near k = (0.1, 0, −0.34)", "conduction_bottom_at": "zone-boundary point k = (0, 1, 0)", "least_direct_gap_eV": 5.28, "least_direct_gap_at": "zone-boundary point k = (0, 1, 0)", "band_gap_with_spin_orbit_eV": 5.13, "least_direct_gap_with_spin_orbit_eV": 5.27}, "ground_state": {"method": "r²SCAN", "program": "dft", "energy_above_hull_meV_per_atom": 101, "band_gap_eV": 3.93, "band_gap_with_spin_orbit_eV": 3.91, "magnetic_order": "none"}, "notes_on_the_results": {"notes": ["The remaining notes are on the crystal's structure and ground state.", "Another structure of this formula, one built by analogy with a form of Zn₂V₂O₇, in space group C2/c, lies 24 meV per atom below the crystal."], "on_the_method": {"known_error": "In our tests on 35 oxides of early transition metals to which it gave over 4 eV, HSE06's gap was always wider than the measured one, mostly an edge of absorption, by 1.0 eV on average."}}, "run_times": {"this_property": ["HSE06 single point with band energies, 2 runs (11 atoms): 11 s (24 k-points, bands at 1 k-point) and 18 s (36 k-points, bands at 6 k-points) on 16 vCPUs (Intel Xeon).", "HSE06+SOC single point with band energies (11 atoms, 24 k-points, bands at 1 k-point): 44 s on 16 vCPUs (AMD EPYC).", "Together these used 19 vCPU-minutes."]}}